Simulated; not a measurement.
{"material": "amorphous B₄₅N₂₉H₂₆ at 2.031 g/cm³", "family": "covalent amorphous films", "design": {"base": "B", "second": "H", "second_percent": 26, "third": "N", "third_percent": 29, "fourth": null, "fourth_percent": 0, "packing": 73}, "nominal_atomic_percent": {"B": 45.0, "H": 26.0, "N": 29.0}, "method": "Learned potentials (NEPs) cooled 6 melts of about 121 atoms (starting temperature 3100 to 3800 K) at 6.9 to 32 K/ps, at the design's density. Of several coolings of each, the amorphous one of lowest energy was annealed by the learned potential PET-MAD. The amorphous ones were 4 from NEP89. r²SCAN+rVV10 then relaxed each glass's atoms at 0 K. Springs hindered gas molecules from forming while it was hot, and where there is Si they also hinder any O from bonding to C or H. The density is an input. So fast a quench leaves far more dangling bonds than a real film has, and the composition may really crystallise or unmix. VASP then calculated the cells in r²SCAN+rVV10 at one k-point, without spin. A cell counts as relaxed if no force is over 0.15 eV/Å. A learned potential proposes how the ions follow a strain or a field, and directions in which it slides are pinned. That can leave one cell's modulus a fifth too high. The moduli are Voigt's averages, an upper bound. Neighbours are counted within 0.4 Å of the sum of their covalent radii but not across four-membered rings, and their means are over the atoms other than hydrogen. The mean bond length averages each kind of bond's median, and leaves out bonds to hydrogen. The formation energy is from the elements' crystals and molecules, whose runs had their own cutoff and k-meshes, with no correction. The electrons' responses are plain r²SCAN's. The spectrum is of independent electrons on a finer mesh, with the empty bands raised by HSE06's shift. The index is at 633 nm, from ε∞ in a finite field, with that spectrum's dispersion. A defect's absorption can pull a cell's index below √ε∞.", "check_against_measurements": {"summary": "Against measurements on deposited films, at their measured densities, this method's mean error, and its root-mean-square error in a change, were: Young's modulus 15% high and 31% (9 cases, and 4 with no value); index 31% high and 76% (10 cases, and 7 with no value); dielectric constant κ 4% low and 23% (13 cases, and 1 with no value). Over amorphous materials of all sorts, they were 1% high and 2% for 50 bond lengths, and 1% high and 13% for 53 coordination numbers. The index did no better than predicting no change. No formation energy or thermal conductivity was compared.", "properties": {"Young's modulus": {"bar": "missed, with an error in a change of 31%, against a bar of 22% and 143% for predicting no change", "least_change_taken_as_resolved": "37%"}, "dielectric constant κ": {"bar": "missed, with an error in a change of 23%, against a bar of 15% and 40% for predicting no change", "least_change_taken_as_resolved": "27%"}, "mean bond length": {"bar": "missed, with an error in a change of 2.7% among films, against a bar of 2% and 22% for predicting no change", "least_change_taken_as_resolved": "4%"}, "mean coordination number": {"bar": "missed, with an error in a change of 13% (15% among films), against a bar of 10% and 69% for predicting no change", "least_change_taken_as_resolved": "17%"}}, "failed": {"refractive index": "an error in a change of 76%, against a bar of 3.5% and 18% for predicting no change"}}, "density_g_per_cm3": {"mean": 2.031, "standard_error": 0.0, "cells": 4}, "youngs_modulus_gpa": {"mean": 161.582, "standard_error": 2.84, "cells": 4}, "refractive_index": {"mean": 2.151, "standard_error": 0.031, "cells": 3}, "static_dielectric_constant": {"mean": 6.151, "standard_error": 0.149, "cells": 3}, "mean_coordination": {"mean": 3.76, "standard_error": 0.061, "cells": 4}, "mean_bond_length_angstrom": {"mean": 1.568, "standard_error": 0.01, "cells": 4}, "formation_energy_ev_per_atom": {"mean": -0.529, "standard_error": 0.008, "cells": 4}, "pressure_gpa": {"mean": 2.918, "standard_error": 0.751, "cells": 4}, "reuss_lower_bound_on_youngs_modulus_gpa": 149.89, "neighbours": {"B": {"B": {"number": 1.862, "median_distance_angstrom": 1.77}, "H": {"number": 0.413, "median_distance_angstrom": 1.199}, "N": {"number": 1.835, "median_distance_angstrom": 1.466}}, "H": {"B": {"number": 0.714, "median_distance_angstrom": 1.199}, "N": {"number": 0.397, "median_distance_angstrom": 1.018}}, "N": {"B": {"number": 2.857, "median_distance_angstrom": 1.466}, "H": {"number": 0.357, "median_distance_angstrom": 1.018}}}, "notes_on_the_results": {"remarks": ["2 of the 6 melts ended with crystallites or stacked layers, and are left out.", "HSE06's highest filled and lowest empty levels at Γ, which may be a defect's, lie 3.06, 1.91, 3.03 eV apart in the cells. It puts the six levels on each side of the gap 0.78 eV further apart, on average, than r²SCAN does.", "The cells' own indices are 2.109, 2.212, 2.131.", "These cells' mean spectrum absorbs at the index's wavelength (α is about 1,000 cm⁻¹), so that figure is the real part."]}, "run_times": ["melt and quenches on learned NEPs in LAMMPS, and an anneal on PET-MAD-S 1.6, 6 runs (120 to 122 atoms): 6,236 to 7,207 s each on 4 vCPUs (AMD EPYC).", "r²SCAN+rVV10 relaxation in VASP, 4 runs (120 to 122 atoms): 466 to 952 s each on 16 vCPUs (AMD EPYC).", "r²SCAN response to a field in VASP, 3 runs (120 to 122 atoms): 412 to 586 s each on 16 vCPUs (AMD EPYC, Intel Xeon).", "r²SCAN+rVV10 force constants in VASP, 3 runs (120 to 122 atoms): 601 to 679 s each on 16 vCPUs (AMD EPYC).", "r²SCAN+rVV10 elastic constants in VASP, 4 runs (120 to 122 atoms): 535 to 1,211 s each on 16 vCPUs (AMD EPYC, Intel Xeon).", "HSE06 levels in VASP, 3 runs (120 to 122 atoms): 63 to 75 s each on 16 vCPUs (AMD EPYC).", "r²SCAN optical spectrum in VASP, 3 runs (120 to 122 atoms): 247 to 503 s each on 16 vCPUs (AMD EPYC, Intel Xeon)."]}